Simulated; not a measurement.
{"material": "a (110) superlattice of rock-salt SrO and BaO, with 3 and 1 planes of cations in turn, stress-free", "wanted": "its permittivity, soft modes and gap, as a capacitor's dielectric", "series": ["a (hkl) superlattice of rock-salt SrO and BaO, with 3 and 1 planes of cations in turn, stress-free: the layers' plane changes", "a (110) superlattice of rock-salt SrO and BaO, stress-free: the number of planes of each changes"], "method": "Plane-wave PAW DFT in VASP 6.6.1 (a patched build, r10), at 0 K and without spin, in a neutral periodic cell, Sr₆Ba₂O₈. It has a cutoff of 600 eV, mostly the GW potentials, a correction for Pulay stress, and 24 k-points, moved a quarter of a step off Γ. The learned potential PET-MAD searched for distortions from 34 shaken starts, and PBEsol relaxed its lowest minimum. Each functional relaxed the atoms and the lattice itself, and went on downhill wherever a vibration at Γ was unstable, alone or with a strain, whose stiffness was taken from the learned potential. So only distortions with this cell's period were tried. Force constants are by central differences: along all 45 directions in PBEsol, and along the soft and polar ones (10 in r²SCAN+rVV10 and 10 in the LDA) in the others, with PBEsol's between the rest. Optical permittivities and Born charges are by perturbation theory, which VASP doesn't have for meta-GGAs. So each permittivity that is labelled r²SCAN+rVV10 has that functional's structure and forces, but PBEsol's optical part and Born charges on that structure. For fields of 1 MV/cm, the atoms are relaxed at fixed strain under the field's forces on their zero-field Born charges, with the symmetry that the field leaves. Gaps are on a finer mesh through Γ. A hybrid's is for the r²SCAN+rVV10 structure, as PBEsol's gap there plus the hybrid's change from it on a coarse mesh. The dielectric-dependent hybrid is PBE0 with its share of exact exchange set to 1 over PBEsol's mean optical permittivity there.", "definitions": "Permittivities are relative and at fixed strain, for one domain with classical ions at 0 K, and have no part from moving walls, hopping defects or carriers. a, b and c are the conventional axes of the ideal rock-salt structure, as this cell deforms them. Where it shears them, values along a, b and c are along the three perpendicular directions that lie nearest to them. A mean is a third of the trace. A numerical range is for every force constant being 0.1 eV/Å² stiffer or softer, and a permittivity is given as over a value where a direction that carries a dipole is too flat to resolve. The permittivity between two fields is the change in electric displacement over the change in field, each applied to the relaxed cell. An axis's soft mode is the lowest transverse vibration that gives at least a tenth of the ions' permittivity along it, or else the one that gives most. Where several give about a tenth, a slight change in the forces can change which that is. A negative frequency is an imaginary one. A polar distortion is one that allows a polarisation which the ions on their ideal sites wouldn't, and may be only a dopant's off-centring. Shifts are from the nearest ideal sites, less the anions' mean shift. Their polarisation has no part from the electrons, and includes that of the atoms that move around a dopant or vacancy, which isn't ferroelectricity. Space groups hold within 0.012 Å, and coordinations are Hoppe's effective ones. A cell's framework is the bonds of the cations on Sr's sites, up to 1.3 times each one's mean length. The cell counts as its phase while it keeps most of the ideal framework's bonds, gains few others, and keeps roughly its shape, so it may be tilted, distorted, or rebuilt around a dopant.", "known_errors": ["Against measurements, where the first method is judged by marks that were set beforehand. In these checks alone, a cell with any polar distortion counts as having a 1/ε of 0, since none of the measured crystals is ferroelectric.", "1/ε of rock-salt oxides at room temperature, in r²SCAN+rVV10, PBEsol and the LDA: 4 values are off by a mean 20%, 32% and 29%, or with signs −18%, −32% and −27% (mark 20%). That passes.", "1/ε between undoped oxides or their axes, in r²SCAN+rVV10, PBEsol and the LDA: 20 changes are off by 23%, 24% and 26% of their mean size (mark 50%); the sign is right in 20, 20 and 20 of 20 (mark 80%). That passes. Scored again afterwards, with each polar cell's own permittivity: 20 changes are off by 24%, 26% and 26% of their mean size; the sign is right in 20, 19 and 20 of 20.", "The permittivity in a field has no check against measurements for such oxides.", "Undoped oxides' soft modes at room temperature, in r²SCAN+rVV10, PBEsol and the LDA: 11 values are off by a mean 17%, 27% and 15%, or with signs −14%, −27% and −9% (mark 15%). That misses.", "Undoped oxides' lattice constants at room temperature, in r²SCAN+rVV10, PBEsol and the LDA: 12 values are off by a mean 0.2%, 0.3% and 1.2%, or with signs −0.2%, −0.3% and −1.2% (mark 0.5%). That passes.", "Undoped oxides' optical permittivity, which for the first method is PBEsol's on its structure, in r²SCAN+rVV10, PBEsol and the LDA: 7 values are off by a mean 15%, 16% and 15%, or with signs 15%, 16% and 15% (mark 10%). That misses.", "Undoped oxides' gaps, mostly optical ones, in HSE06, the dielectric-dependent hybrid, r²SCAN+rVV10, PBEsol and the LDA: 18 values are off by a mean 8%, 6%, 29%, 42% and 40%, or with signs −2.6%, 3.0%, −29%, −42% and −40% (mark 10%); 11 changes are off by 38%, 20%, 38%, 48% and 43% of their mean size (mark 50%); the sign is right in 10, 11, 10, 9 and 10 of 11 (mark 80%). That passes.", "No superlattice has a check against measurements.", "A finer k-mesh moved a soft mode's force constant by up to 0.1 eV/Å² in rutile, anatase and SrTiO₃, which is about 3% of a permittivity of 100, and 30% of one of 1,000. Equivalent axes can differ by as much. Four cases were repeated whole on finer meshes, which moved their gaps by under 1%.", "In the first 63 repeats in Quantum ESPRESSO, with other potentials, PBEsol's 1/ε differed by a median 3%. Soft crystals differed more: KTaO₃'s permittivity was about 330 here and 2,500 there, and BaO's 109 and 75.", "The learned potential slightly favours polar forms. Of the first 135 cells that were searched again from another seed, two ended lower, by 1 and 4 meV per formula unit. "], "static_permittivity_normal_to_the_layers": {"r²SCAN+rVV10": 23.7, "PBEsol": 29.7, "LDA": 28.3}, "static_permittivity_along_a_b_c": {"r²SCAN+rVV10": [28.2, 28.2, 25.5], "PBEsol": [38.7, 38.7, 32.8], "LDA": [43.1, 43.1, 30.9]}, "mean_static_permittivity": {"r²SCAN+rVV10": 27.3, "PBEsol": 36.7, "LDA": 39.0}, "principal_static_permittivities": {"r²SCAN+rVV10": [23.7, 25.5, 32.6], "PBEsol": [29.7, 32.8, 47.7], "LDA": [28.3, 30.9, 57.8]}, "optical_permittivity_along_a_b_c": {"PBEsol on the r²SCAN+rVV10 structure": [3.98, 3.98, 4.0], "PBEsol": [3.99, 3.99, 4.0], "LDA": [4.0, 4.0, 4.01]}, "normal to the layers": {"static_permittivity's_numerical_range": {"r²SCAN+rVV10": [23.0, 24.4], "PBEsol": [28.5, 31.0], "LDA": [27.3, 29.5]}, "permittivity_between_fields_of_±1_MV_per_cm": {"r²SCAN+rVV10": 23.7, "PBEsol": 29.7, "LDA": 28.1}, "polarisation_gained_in_each_field_uC_per_cm2": {"r²SCAN+rVV10": [2.01, 2.01], "PBEsol": [2.54, 2.54], "LDA": [2.4, 2.4]}, "energy_stored_in_each_field_J_per_cm3": {"r²SCAN+rVV10": [1.0, 1.0], "PBEsol": [1.27, 1.27], "LDA": [1.2, 1.2]}}, "soft_mode_along_a_b_c_per_cm": {"r²SCAN+rVV10": [68, 68, 154], "PBEsol": [61, 61, 136], "LDA": [52, 52, 145]}, "its_share_of_the_ions'_permittivity": {"r²SCAN+rVV10": [0.22, 0.22, 0.65], "PBEsol": [0.33, 0.33, 0.74], "LDA": [0.45, 0.45, 0.75]}, "the_cell's_lowest_and_highest_optical_vibration_per_cm": {"PBEsol": [61, 411]}, "gap_eV": {"r²SCAN+rVV10": 2.93, "PBEsol": 2.41, "LDA": 2.26, "HSE06": 4.01, "dielectric-dependent hybrid": 4.74}, "dielectric-dependent_hybrid's_share_of_exact_exchange": 0.251, "space_group": {"r²SCAN+rVV10": "Pmmm", "PBEsol": "Pmmm", "LDA": "Pmmm"}, "a_b_c_A": {"r²SCAN+rVV10": [5.243, 5.243, 5.249], "PBEsol": [5.223, 5.223, 5.229], "LDA": [5.167, 5.167, 5.174]}, "angles_deg": {"r²SCAN+rVV10": [90.0, 90.0, 89.6], "PBEsol": [90.0, 90.0, 89.7], "LDA": [90.0, 90.0, 89.6]}, "volume_per_formula_unit_A3": {"r²SCAN+rVV10": 36.07, "PBEsol": 35.65, "LDA": 34.54}, "mean_polar_shift_of_Sr_along_a_b_c_A": {"r²SCAN+rVV10": [0.0, 0.0, 0.0], "PBEsol": [0.0, 0.0, 0.0], "LDA": [0.0, 0.0, 0.0]}, "what_explains_them_in_r²SCAN+rVV10": {"by_element": {"Sr": {"mean_bond_A": 2.603, "shortest_bond_A": 2.542, "coordination": 6.0, "largest_shift_A": 0.05, "mean_PBEsol_born_charge_along_a_b_c_e": [2.47, 2.47, 2.44]}, "Ba": {"mean_bond_A": 2.674, "shortest_bond_A": 2.624, "coordination": 6.0, "largest_shift_A": 0.0, "mean_PBEsol_born_charge_along_a_b_c_e": [2.69, 2.69, 2.86]}, "O": {"largest_shift_A": 0.11, "mean_PBEsol_born_charge_along_a_b_c_e": [-2.53, -2.53, -2.54]}}, "framework's_bonds": {"ideal": 48, "lost": 0, "new": 0}, "valence_edge": {"over_the_mean_potential_at_the_oxygen_cores_eV": 121.39, "elements'_shares": {"O": 0.87, "Ba": 0.12}}, "conduction_edge": {"over_the_mean_potential_at_the_oxygen_cores_eV": 124.32, "elements'_shares": {"Sr": 0.76, "Ba": 0.22}}}, "changes": {"from": "rock-salt SrO, stress-free", "1000 over the mean static permittivity": {"r²SCAN+rVV10": -22.0, "PBEsol": -23.7, "LDA": -28.5, "methods_agree_on_the_sign": "yes"}, "the gap, in eV": {"r²SCAN+rVV10": -0.82, "PBEsol": -0.78, "LDA": -0.85, "HSE06": -0.8, "dielectric-dependent hybrid": -0.88, "methods_agree_on_the_sign": "yes"}}, "r²SCAN+rVV10_structure": {"cell_A": [[0.0, 0.0, 5.249], [5.259, 5.259, 0.0], [-5.226, 5.226, 0.0]], "fractional_positions": {"Sr": "0.0000 0.0066 0.5000; 0.5000 0.2500 0.7500; 0.0000 0.0066 0.0000; 0.5000 0.2500 0.2500; 0.0000 0.4934 0.0000; 0.0000 0.4934 0.5000", "Ba": "0.5000 0.7500 0.7500; 0.5000 0.7500 0.2500", "O": "0.5000 0.0153 0.5000; 0.0000 0.2500 0.7500; 0.5000 0.4847 0.0000; 0.0000 0.2500 0.2500; 0.5000 0.0153 0.0000; 0.0000 0.7500 0.2500; 0.0000 0.7500 0.7500; 0.5000 0.4847 0.5000"}}, "run_times": ["a search with the learned potential PET-MAD, 3 runs (16 atoms): 40 to 55 s each on 16 vCPUs (AMD EPYC).", "PBEsol relaxation in VASP, 6 runs (16 atoms): 118 to 261 s each on 16 vCPUs (AMD EPYC, Intel Xeon).", "PBEsol forces on displaced atoms in VASP, 3 runs (16 atoms): 356 to 890 s each on 16 vCPUs (AMD EPYC).", "r²SCAN+rVV10 relaxation in VASP, 3 runs (16 atoms): 920 to 1,218 s each on 16 vCPUs (AMD EPYC).", "PBEsol permittivity and Born charges by perturbation theory in VASP, 4 runs (16 atoms): 741 to 1,070 s each on 16 vCPUs (AMD EPYC, Intel Xeon).", "r²SCAN+rVV10 forces on displaced atoms in VASP, 5 runs (16 atoms): 663 to 1,448 s each on 16 vCPUs (AMD EPYC).", "r²SCAN+rVV10 relaxation under constant forces in VASP (16 atoms): 904 s on 16 vCPUs (AMD EPYC).", "r²SCAN+rVV10 levels on a fine mesh in VASP (16 atoms): 460 s on 16 vCPUs (AMD EPYC).", "PBEsol relaxation under constant forces in VASP (16 atoms): 206 s on 16 vCPUs (AMD EPYC).", "PBEsol levels on a fine mesh in VASP, 4 runs (16 atoms): 141 to 188 s each on 16 vCPUs (AMD EPYC, Intel Xeon).", "LDA relaxation in VASP, 3 runs (16 atoms): 287 to 350 s each on 16 vCPUs (AMD EPYC).", "LDA forces on displaced atoms in VASP, 3 runs (16 atoms): 158 to 681 s each on 16 vCPUs (AMD EPYC, Intel Xeon).", "LDA permittivity and Born charges by perturbation theory in VASP (16 atoms): 559 s on 16 vCPUs (Intel Xeon).", "LDA relaxation under constant forces in VASP (16 atoms): 225 s on 16 vCPUs (AMD EPYC).", "LDA levels on a fine mesh in VASP (16 atoms): 168 s on 16 vCPUs (AMD EPYC).", "HSE06 single point in VASP, 3 runs (16 atoms): 338 to 446 s each on 32 vCPUs (AMD EPYC).", "dielectric-dependent hybrid single point in VASP (16 atoms): 472 s on 32 vCPUs (AMD EPYC)."]}